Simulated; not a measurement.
{"formula": "Rb3Y(AsO4)2", "space_group": "P-3m1", "property": "band gap", "method": {"name": "HSE06, without phonons or spin–orbit coupling, but for the values that name the coupling", "program": "dft", "known_error": "In our tests on crystals other than halides to which it gave 4 to 6 eV, HSE06 missed 14 measured band gaps by 0.4 eV on average, nearly always too narrow, and 28 edges of absorption by as much, either way."}, "structure": {"cell": {"a": 5.922, "c": 7.964}, "sites": [["Rb", "1a", 0, 0, 0], ["Rb", "2d", "1/3", "2/3", 0.285], ["Y", "1b", 0, 0, 0.5], ["As", "2d", "1/3", "2/3", 0.7408], ["O", "2d", "1/3", "2/3", 0.948], ["O", "6i", 0.1784, 0.8216, 0.6632]], "relaxed_in": "r²SCAN", "starting_structure": "a calculated one, made by putting other elements into a structure from the Materials Project or the Crystallography Open Database and relaxing it with the learned potential PET-OMat"}, "values": {"band_gap_eV": 5.76, "gap_type": "indirect", "valence_top_at": "K", "conduction_bottom_at": "Γ", "least_direct_gap_eV": 5.89, "least_direct_gap_at": "Γ", "band_gap_with_spin_orbit_eV": 5.76}, "ground_state": {"method": "r²SCAN", "program": "dft", "energy_above_hull_meV_per_atom": 7, "band_gap_eV": 4.67, "magnetic_order": "none"}, "notes_on_the_results": {"notes": ["Spin–orbit coupling doesn't change the gap in r²SCAN on this structure, and so is taken not to change HSE06's.", "The remaining notes are on the crystal's structure and ground state.", "The crystal lies 7 meV per atom above another structure of this formula, one built by analogy with a form of K₃LaAs₂O₈, in space group P2_1/m."]}, "run_times": {"this_property": ["HSE06 single point with band energies (14 atoms, 36 k-points, bands at 3 k-points): 30 s on 16 vCPUs (Intel Xeon).", "r²SCAN+SOC single point with band energies (14 atoms, 36 k-points, with a search for the band edges over many further k-points): 8 s on 16 vCPUs (Intel Xeon).", "Together these used 10 vCPU-minutes.", "Of these, the runs added for a study of the band edges with spin–orbit coupling (methods run: r²SCAN+SOC) used 2.1 vCPU-minutes.", "A calculation may also rest on runs that weren't added for it."]}}